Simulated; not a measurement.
{"formula": "Cu2ZnSnSe4", "space_group": "I-4", "property": "Mössbauer parameters", "of": {"nucleus": "119Sn"}, "method": {"name": "r²SCAN", "program": "dft", "known_error": "In our tests its isomer shifts missed 27 measured ones by 0.12 mm/s on average, and its splittings were typically a quarter off, and too large for tin(II)."}, "notes": ["The parameters are for atoms at rest. The splitting has the sign of eQVzz, for the excited nucleus's tabulated quadrupole moment Q of −132 mb (Stone, IAEA, INDC(NDS)-0833, 2021).", "The isomer shift is against CaSnO₃ or SnO₂, from the density at the nucleus by a straight line that is fitted to measured shifts. How well it ranks similar crystals hasn't been tested.", "Spin–orbit coupling is left out, which can move the gradients at and beside Sn. In our tests it moved some heavy elements' by next to nothing, and Bi's in Bi₂Se₃ by over half.", "The remaining notes are on the crystal's structure and ground state.", "r²SCAN puts Cu's and Ag's filled d levels too high, so such a compound's gap is typically 0.6 to 1.1 eV too narrow, and can close."], "values": {"sites": {"Sn": {"isomer_shift_mm_per_s": 1.92, "quadrupole_splitting_mm_per_s": 0.04, "Vzz_1e21_V_per_m2": -0.52, "asymmetry": 0, "Vzz_axis": "along c"}}}, "structure": {"cell": {"a": 5.7, "c": 11.378}, "sites": [["Cu", "2a", 0, 0, 0], ["Cu", "2c", 0, 0.5, 0.25], ["Zn", "2b", 0, 0, 0.5], ["Sn", "2d", 0, 0.5, 0.75], ["Se", "8g", 0.2333, 0.259, 0.1201]], "relaxed_in": "r²SCAN", "starting_structure": "a calculated one from the Materials Project"}, "ground_state": {"method": "r²SCAN", "program": "dft", "energy_above_hull_meV_per_atom": 6, "magnetic_order": "none"}, "notes_on_the_results": {"notes": ["By Löwdin's projections, Sn's valence shell holds 1.35 s and 2.01 p electrons, of which the p orbital along the axis of Vzz holds 0.68 electrons, and the two across it 0.67 each on average. These counts move charge from anions to cations, so they compare only between sites with like neighbours, and to about 0.03 electron. So small an imbalance says little about the gradient. In a few test crystals an s electron was worth about +3.6 mm/s of shift, and a p electron −0.4."]}, "run_times": {"this_property": ["r²SCAN single point with electric field gradients, 2 runs (8 atoms): 20 s (1,024 k-points) and 46 s (2,000 k-points) on 16 vCPUs (AMD EPYC).", "r²SCAN single point (8 atoms, 432 k-points): 38 s on 4 vCPUs (AMD EPYC).", "Together these used 20 vCPU-minutes."]}}